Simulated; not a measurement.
{"formula": "Gd3NbO4S3", "space_group": "Pna2_1", "property": "a calculation that gave no result", "of": {"calculation": "magnetocrystalline anisotropy", "settings": {"functional": "r2SCAN", "self-consistent": true}}, "method": {"name": "magnetocrystalline anisotropy, for the crystal as relaxed in r²SCAN", "program": "dft"}, "notes": ["The remaining notes are on the crystal's structure and ground state.", "The gap in r²SCAN is typically 20 to 30% too narrow, by our tests.", "r²SCAN can choose the wrong magnetic order, or give one to a crystal that really has none."], "caution": "The crystal's structure or ground state is in some doubt; see the notes after the results.", "structure": {"cell": {"a": 6.651, "b": 14.26, "c": 7.595}, "sites": [["Gd", "4a", 0.2172, 0.1558, 0], ["Gd", "4a", 0.2237, 0.918, 0.2441], ["Gd", "4a", 0.2267, 0.1644, 0.4892], ["Nb", "4a", 0.1802, 0.9279, 0.756], ["O", "4a", 0.1161, 0.8684, 0.9723], ["O", "4a", 0.1225, 0.887, 0.523], ["O", "4a", 0.1344, 0.0721, 0.2536], ["O", "4a", 0.1426, 0.0621, 0.7382], ["S", "4a", 0.0017, 0.2729, 0.7515], ["S", "4a", 0.0253, 0.4938, 0.4692], ["S", "4a", 0.0481, 0.2972, 0.2364]], "relaxed_in": "r²SCAN", "starting_structure": "a measured one from the Crystallography Open Database"}, "ground_state": {"method": "r²SCAN", "program": "dft", "energy_above_hull_meV_per_atom": 0, "magnetic_order": "antiferromagnetic", "kind_of_order_is_decided_in_this_method": false}, "notes_on_the_results": {"notes": ["The anisotropy is not settled, since the spins' response to spin–orbit coupling comes out unstable. An unstable response may be the method's fault, or the calculated collinear order may be no minimum.", "The remaining notes are on the crystal's structure and ground state.", "The magnetic order is undecided, since the lowest states are too close to rank with confidence."]}, "run_times": {"this_calculation": ["r²SCAN single point with force-theorem magnetic anisotropy, stopped by an error, 3 runs (44 atoms, 18 k-points, spin-polarised): 4.1 to 9.4 min each on 16 vCPUs (AMD EPYC), summing to 21 min."]}}